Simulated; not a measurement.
{"formula": "K4SrNp3O12", "space_group": "Im-3m", "property": "effective masses", "method": {"name": "r²SCAN without spin–orbit coupling or phonons, as the bare bands' conductivity masses, averaged over each edge's carriers at 300 K", "program": "The DFT code and BoltzTraP2 26.3.1"}, "notes": ["The distance to the next band is the least at one k-point, among the states within 0.1 eV of the edge.", "The moments are held in their order, which a real crystal may have lost at 300 K. Another order, even of nearly the same energy, can halve or double a heavy mass.", "Values are capped at 50 mₑ. A heavier mass is only rough, and the interpolation's noise can make it far too light.", "The calculated cell is nearly 8 copies of a smaller one. That folds the bands, so the next band can be the same one, brought from another wavevector.", "In reality an actinide's 5f bands are much changed by spin–orbit coupling and by correlation, which are left out, so the figures for any edge that is made of them are only a rough guide.", "The remaining notes are on the crystal's structure and ground state.", "A partly filled 5f shell has several states in r²SCAN, and a calculation can end in one that is up to 0.1 eV per atom above the lowest, with another gap and another ranking of the magnetic orders.", "The ground state's moments on neptunium are the spins alone, without the orbital moments that spin–orbit coupling brings. The real moments on neptunium, and their order, may be quite different, or they may vanish.", "r²SCAN puts the filled 5f levels of neptunium too high and the empty ones too low, so the real gap may be much wider than r²SCAN's, as it was by 1.5 to 2 eV in our tests of three dioxides.", "With spin–orbit coupling a gap in r²SCAN is usually too narrow, so it needn't be nearer the real one than the gap without.", "r²SCAN can choose the wrong magnetic order, or give one to a crystal that really has none."], "caution": "Some of these results are doubtful; see the notes after them.", "structure": {"cell": {"a": 8.637}, "sites": [["K", "8c", 0.25, 0.25, 0.25], ["Sr", "2a", 0, 0, 0], ["Np", "6b", 0, 0.5, 0.5], ["O", "12d", 0.25, 0, 0.5], ["O", "12e", 0.2794, 0, 0]], "relaxed_in": "r²SCAN", "starting_structure": "a calculated one from the Alexandria database"}, "values": {"electron_mass_mₑ": 3.0, "electron_density_of_states_mass_mₑ": 5.7, "effective_density_of_conduction_states_at_300_K_per_cm3": 3.4e+20, "distance_to_the_next_conduction_band_of_its_spin_eV": 0.0, "hole_mass_mₑ": "over 50", "hole_density_of_states_mass_mₑ": 49, "effective_density_of_valence_states_at_300_K_per_cm3": 8.5e+21, "distance_to_the_next_valence_band_of_its_spin_eV": 0.0}, "ground_state": {"method": "r²SCAN", "program": "dft", "energy_above_hull_meV_per_atom": 0, "magnetic_order": "antiferromagnetic"}, "notes_on_the_results": {"notes": ["Three bands of one spin meet at the conduction bottom, to within 5 meV.", "Holes: 9600 mₑ in all directions. Their density-of-states mass, with all bands and valleys, is 48.7 mₑ. Three bands of one spin meet at the edge, to within 5 meV.", "The gap of these bands, 1.72 eV, is well under HSE06's, 3.62, so their edges may be other states than the real ones, or have other shapes.", "The remaining notes are on the crystal's structure and ground state.", "The ground state's band edges weren't searched for again with spin–orbit coupling, so its gap with that may be too wide."], "on_the_method": {"known_error": "We have no test on magnets or on bands as narrow as its holes', whose masses depend strongly on the functional, and whose real carriers often hop as small polarons."}}, "run_times": {"this_property": ["r²SCAN single point with band energies, 8 runs (40 atoms, 54 k-points, spin-polarised): from 30 s (bands at 1 k-point) to 7.5 min (bands at 160 k-points) on 16 vCPUs, summing to 26 min.", "BoltzTraP2, band interpolation and Boltzmann transport (40 atoms, 24 bands, 60 irreducible k-points): 5 s on 4 vCPUs (Intel Xeon).", "Together these used 6.8 vCPU-hours."]}}